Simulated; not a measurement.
{"formula": "NbMnB2", "space_group": "Pnma", "property": "altermagnetism and spin splitting", "method": {"name": "r²SCAN", "program": "The DFT code and BoltzTraP2 26.3.1", "known_error": "Its classing of a given order agreed with a second analysis for all 137 antiferromagnets in our tests, and r²SCAN overstated the largest splitting by 40% in the one metal that we set against photoemission (Yang et al., arXiv:2405.12575)."}, "notes": ["In the calculated order, spins are parallel out to 3.08 Å, and opposed in all of the Mn–Mn pairs at 3.89 Å and in 2/3 at 4.96 Å. The real crystal's pattern can be another.", "The remaining notes are on the crystal's structure and ground state.", "r²SCAN can give a metal moments that are too large, or that the real one lacks, and can choose the wrong order."], "values": {"is_altermagnet": true, "largest_spin_moment_within_a_sphere_μB": 1.64, "wave_type": "d", "mean_splitting_in_the_top_1_eV_of_filled_states_eV": 0.065, "mean_splitting_in_the_bottom_1_eV_of_empty_states_eV": 0.067, "largest_splitting_in_those_filled_states_eV": 0.457, "largest_spin_polarisation_of_a_current_percent": 23, "is_clearly_below_other_sorts_of_order": null, "best_other_order_less_best_altermagnet_meV_per_magnetic_atom": 9.0}, "structure": {"cell": {"a": 6.169, "b": 3.076, "c": 8.318}, "sites": [["Nb", "4c", 0.1351, 0.25, 0.131], ["Mn", "4c", 0.4903, 0.25, 0.8921], ["B", "4c", 0.1634, 0.25, 0.8286], ["B", "4c", 0.2437, 0.25, 0.4214]], "relaxed_in": "r²SCAN", "starting_structure": "a guess, made by putting other elements into another crystal's structure, and relaxing or resizing it with learned potentials"}, "ground_state": {"method": "r²SCAN", "program": "dft", "energy_above_hull_meV_per_atom": 88, "magnetic_order": "antiferromagnetic"}, "notes_on_the_results": {"notes": ["It is an altermagnet, of d-wave type. No translation or inversion takes one spin's atoms to the other's, but a twofold screw rotation does. So the two spins' bands are split, with a sign that changes across two surfaces through Γ. Of the orders that were searched, the best that isn't an altermagnet lies 9 meV per Mn higher. That compares the best order of each sort on the structure and k-points of the search's rougher runs, and so leaves out what each gains by relaxing. An order that alternates from cell to cell is no altermagnet. For each of the 7 distinct ways to double the cell, the one that is most like this order was also run, with no atom moved from this order's own relaxed structure. The lowest of those, which alternates across the (101) planes, lies 9.6 meV per Mn higher. The energy that is given for the best other order counts the lowest of the doubled cells too.", "The splittings leave out spin–orbit coupling, and are between each band and the same band of the other spin at its k-point. A mean splitting is over a mesh of 1,009 k-points that is skewed to keep off the planes where symmetry allows no splitting. The largest splitting found in the top 1 eV of the filled states is 0.46 eV, between −0.36 and +0.10 eV from the Fermi level, at a point near k = (0.2, 0.35, 0.15). Bands are paired in order of energy, which understates a splitting where they cross. By BoltzTraP2, at 300 K and with one relaxation time for both spins, a current is polarised by up to 23%, one way along [1 0 1] and the other way along [1 0 −1]. Here k is in the reciprocal axes of the conventional cell."]}, "run_times": {"this_property": ["r²SCAN single point with band energies (16 atoms, 560 k-points, bands at 504 k-points, spin-polarised): 31 s on 16 vCPUs (AMD EPYC).", "BoltzTraP2, band interpolation and Boltzmann transport for one spin (16 atoms, 8 bands, 349 irreducible k-points): 3 s on 16 vCPUs (AMD EPYC).", "r²SCAN single point, 8 runs (spin-polarised): from 11 s (16 atoms, 288 k-points) to 38 s (32 atoms, 144 k-points) on 16 vCPUs (AMD EPYC), summing to 3.0 min.", "Together these used 57 vCPU-minutes."]}}